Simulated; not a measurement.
{"formula": "CrRh5Ir2", "space_group": "I4/mmm", "property": "Bader charges", "method": {"name": "r²SCAN, with Bader's analysis of the density", "program": "our DFT code", "known_error": "In our tests on over 100 crystals, our DFT code's and VASP's mean charges of an element differed by 0.01 e in the median, and by about 0.3 e at most, in perchlorates, where our DFT code's match a calculation with all the electrons."}, "notes": ["Sites are numbered by element in the order of the structure's list, and are given only where an element's atoms differ by 0.05 e or more.", "A Bader charge is not an oxidation state: in a salt it's usually smaller, and in an alloy it also counts how the atoms share the space.", "Our own script averages the atoms' charges, and gives any maximum of the density on a bond between two like atoms of a non-metal or metalloid to those atoms.", "Electrons between the atoms, as in an electride, count as an atom's unless the density has a maximum there.", "The values leave out spin–orbit coupling.", "The remaining notes are on the crystal's structure and ground state.", "r²SCAN puts the magnetic metals Cr, Fe and Co too low in energy beside many of their compounds, so one that has been made can seem unstable, most of all where that element is among its competing phases.", "r²SCAN can give a metal moments that are too large, or that the real one lacks, and can choose the wrong order."], "caution": "The crystal's structure or ground state is in some doubt; see the notes after the results.", "structure": {"cell": {"a": 3.797, "c": 15.289}, "sites": [["Cr", "2a", 0, 0, 0], ["Rh", "2b", 0, 0, 0.5], ["Rh", "8g", 0, 0.5, 0.1247], ["Ir", "4e", 0, 0, 0.2519]], "relaxed_in": "r²SCAN", "starting_structure": "a calculated one from the Alexandria database"}, "values": {"mean_charges_e": {"Cr": 1.02, "Rh": -0.16, "Ir": -0.11}, "charges_of_unlike_sites_e": {"Rh1": -0.34, "Rh2": -0.12}, "mean_basin_volumes_Å3": {"Cr": 9.7, "Rh": 14.2, "Ir": 14.8}}, "ground_state": {"method": "r²SCAN", "program": "our DFT code", "energy_above_hull_meV_per_atom": 33, "magnetic_order": "ferromagnetic", "kind_of_order_is_decided_in_this_method": false}, "notes_on_the_results": {"notes": ["The remaining notes are on the crystal's structure and ground state.", "The magnetic order is undecided, since the lowest states are too close to rank with confidence."]}, "run_times": {"this_property": ["Our DFT code, r²SCAN single point with Bader charges (8 atoms, 784 k-points, spin-polarised): 79 s on 4 vCPUs (AMD EPYC)."]}}